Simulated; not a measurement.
{"material": "amorphous Y₀.₈B₀.₂O₁.₅ on GaN", "family": "amorphous insulators on GaN and silicon carbide", "design": {"channel": "GaN", "host": "Y", "guest": "B", "share": 0.2, "nitrogen": 0}, "what": "one periodic stack of amorphous Y₀.₈B₀.₂O₁.₅ and GaN(0001), with two interfaces", "formula": "Ga120Y35B9H18N120O75", "method": "Quenched from the melt with the learned potential PET-MAD, and partly relaxed in r²SCAN with the channel's inner planes held. The barriers use this stack's line-up, HSE06 edges for the channel, and dielectric-dependent PBE0 edges for the vibrating glass. The channel is two mirrored halves, whose backs are capped with hydrogen and face each other across a gap.", "check_against_measurements": {"summary": "Barriers for holes were compared with 18 photoemission values from three groups, mostly of simple oxides on GaN. A change of insulator within one group's values was 0.63 eV off, against 1.03 eV for predicting no change, but among the metal oxides alone it was hardly better than predicting no change. Barriers for electrons failed the same check (1.6 eV off, no better than no change), and oxynitrides, the interface's own dipole and the other properties are unchecked.", "properties": {"barrier for holes": {"bar": "missed, with an error in a change of 0.63 eV, where 0.5 was allowed and predicting no change gives 1.03", "least_change_taken_as_resolved": "0.65 eV"}}, "failed": {"barrier for electrons": "an error in a change of 1.63 eV, against a bar of 0.50 and 1.60 for predicting no change"}}, "known_limit": "Against 12 measured cases on GaN and SiC, ten of this method's conduction edges were within about 0.8 eV, as often high as low. MgO's was about 3 eV too low, and that of an oxide of Al and Ti 1.5 eV too high. So a change in the barrier for electrons between insulators was no better than predicting none.", "caveats": ["By our own rule, a cell is partly crystallised if its cations' strongest Bragg peak is over half a perfect crystal's. Glassy ones have 0.15 to 0.4 of it, and some lie between.", "The hybrid's gaps of these glasses can miss those of real films by about 2 eV either way. Silica's is 9.9 eV against a measured 8.9 (Afanas'ev and Stesmans, 2000), and MgO's barriers on GaN are 2.3 eV for holes and 0.1 for electrons, against a measured 1.2 and 2.8 (Supardan and colleagues, 2019)."], "quench_ps": 13.8, "partly_crystallised": false, "strongest_bragg_peak_of_the_cations": 0.31, "barriers_ev": {"electrons": 1.732, "holes": 1.213}, "r2scan_gap_at_one_k_point_ev": 2.377, "largest_force_left_ev_angstrom": 0.084, "structure_from_learned_potential": {"lattice_angstrom": [[9.567, 5.524, 0.0], [-9.567, 5.524, 0.0], [0.0, 0.0, 45.948]], "sites_fractional": [["Ga", 0.0057, 0.4999, 0.6143], ["Ga", 0.1705, 0.8314, 0.6105], ["Ga", 0.0044, 0.997, 0.6102], ["Ga", 0.1747, 0.3355, 0.6089], ["Ga", 0.3439, 0.676, 0.612], ["Ga", 0.3412, 0.1664, 0.6062], ["Ga", 0.5005, 0.501, 0.6084], ["Ga", 0.6676, 0.8338, 0.6082], ["Ga", 0.5101, 0.0062, 0.6116], ["Ga", 0.6684, 0.3344, 0.6098], ["Ga", 0.8337, 0.6652, 0.6106], ["Ga", 0.8388, 0.165, 0.613], ["N", 0.1716, 0.6637, 0.5978], ["N", 0.3384, 0.9976, 0.5961], ["N", 0.1714, 0.1665, 0.5963], ["N", 0.3369, 0.5066, 0.5962], ["N", 0.5041, 0.8387, 0.5958], ["N", 0.505, 0.3376, 0.595], ["N", 0.6679, 0.6661, 0.596], ["N", 0.8379, 0.9997, 0.5969], ["N", 0.6756, 0.1714, 0.597], ["N", 0.8385, 0.4988, 0.5977], ["N", 0.0028, 0.8304, 0.5964], ["N", 0.0047, 0.3329, 0.5983], ["Ga", 0.1671, 0.6653, 0.555], ["Ga", 0.334, 0.9982, 0.5538], ["Ga", 0.1665, 0.1664, 0.5536], ["Ga", 0.3337, 0.5017, 0.5538], ["Ga", 0.4996, 0.8339, 0.5538], ["Ga", 0.5014, 0.3345, 0.553], ["Ga", 0.6673, 0.6667, 0.5537], ["Ga", 0.8341, 0.0008, 0.5543], ["Ga", 0.6679, 0.1669, 0.5545], ["Ga", 0.8348, 0.4999, 0.5548], ["Ga", 0.0004, 0.8327, 0.5542], ["Ga", 0.9997, 0.3336, 0.5551], ["N", 0.0, 0.5, 0.5402], ["N", 0.1667, 0.8333, 0.5402], ["N", 0.0, 0.0, 0.5402], ["N", 0.1667, 0.3333, 0.5402], ["N", 0.3333, 0.6667, 0.5402], ["N", 0.3333, 0.1667, 0.5402], ["N", 0.5, 0.5, 0.5402], ["N", 0.6667, 0.8333, 0.5402], ["N", 0.5, 0.0, 0.5402], ["N", 0.6667, 0.3333, 0.5402], ["N", 0.8333, 0.6667, 0.5402], ["N", 0.8333, 0.1667, 0.5402], ["Ga", 0.0, 0.5, 0.4976], ["Ga", 0.1667, 0.8333, 0.4976], ["Ga", 0.0, 0.0, 0.4976], ["Ga", 0.1667, 0.3333, 0.4976], ["Ga", 0.3333, 0.6667, 0.4976], ["Ga", 0.3333, 0.1667, 0.4976], ["Ga", 0.5, 0.5, 0.4976], ["Ga", 0.6667, 0.8333, 0.4976], ["Ga", 0.5, 0.0, 0.4976], ["Ga", 0.6667, 0.3333, 0.4976], ["Ga", 0.8333, 0.6667, 0.4976], ["Ga", 0.8333, 0.1667, 0.4976], ["N", 0.1667, 0.6667, 0.4837], ["N", 0.3333, 1.0, 0.4837], ["N", 0.1667, 0.1667, 0.4837], ["N", 0.3333, 0.5, 0.4837], ["N", 0.5, 0.8333, 0.4837], ["N", 0.5, 0.3333, 0.4837], ["N", 0.6667, 0.6667, 0.4837], ["N", 0.8333, 1.0, 0.4837], ["N", 0.6667, 0.1667, 0.4837], ["N", 0.8333, 0.5, 0.4837], ["N", 0.0, 0.8333, 0.4837], ["N", 1.0, 0.3333, 0.4837], ["Ga", 0.1667, 0.6667, 0.4411], ["Ga", 0.3333, 1.0, 0.4411], ["Ga", 0.1667, 0.1667, 0.4411], ["Ga", 0.3333, 0.5, 0.4411], ["Ga", 0.5, 0.8333, 0.4411], ["Ga", 0.5, 0.3333, 0.4411], ["Ga", 0.6667, 0.6667, 0.4411], ["Ga", 0.8333, 1.0, 0.4411], ["Ga", 0.6667, 0.1667, 0.4411], ["Ga", 0.8333, 0.5, 0.4411], ["Ga", 0.0, 0.8333, 0.4411], ["Ga", 1.0, 0.3333, 0.4411], ["N", 0.0, 0.5, 0.4271], ["N", 0.1667, 0.8333, 0.4271], ["N", 0.0, 0.0, 0.4271], ["N", 0.1667, 0.3333, 0.4271], ["N", 0.3333, 0.6667, 0.4271], ["N", 0.3333, 0.1667, 0.4271], ["N", 0.5, 0.5, 0.4271], ["N", 0.6667, 0.8333, 0.4271], ["N", 0.5, 0.0, 0.4271], ["N", 0.6667, 0.3333, 0.4271], ["N", 0.8333, 0.6667, 0.4271], ["N", 0.8333, 0.1667, 0.4271], ["Ga", 0.0, 0.5, 0.3845], ["Ga", 0.1667, 0.8333, 0.3845], ["Ga", 0.0, 0.0, 0.3845], ["Ga", 0.1667, 0.3333, 0.3845], ["Ga", 0.3333, 0.6667, 0.3845], ["Ga", 0.3333, 0.1667, 0.3845], ["Ga", 0.5, 0.5, 0.3845], ["Ga", 0.6667, 0.8333, 0.3845], ["Ga", 0.5, 0.0, 0.3845], ["Ga", 0.6667, 0.3333, 0.3845], ["Ga", 0.8333, 0.6667, 0.3845], ["Ga", 0.8333, 0.1667, 0.3845], ["N", 0.1667, 0.6667, 0.3706], ["N", 0.3333, 1.0, 0.3706], ["N", 0.1667, 0.1667, 0.3706], ["N", 0.3333, 0.5, 0.3706], ["N", 0.5, 0.8333, 0.3706], ["N", 0.5, 0.3333, 0.3706], ["N", 0.6667, 0.6667, 0.3706], ["N", 0.8333, 1.0, 0.3706], ["N", 0.6667, 0.1667, 0.3706], ["N", 0.8333, 0.5, 0.3706], ["N", 0.0, 0.8333, 0.3706], ["N", 1.0, 0.3333, 0.3706], ["H", 0.3333, 1.0, 0.3484], ["H", 0.1667, 0.1667, 0.3484], ["H", 0.3333, 0.5, 0.3484], ["H", 0.5, 0.8333, 0.3484], ["H", 0.6667, 0.6667, 0.3484], ["H", 0.6667, 0.1667, 0.3484], ["H", 0.8333, 0.5, 0.3484], ["H", 0.0, 0.8333, 0.3484], ["H", 1.0, 0.3333, 0.3484], ["Ga", 0.9962, 0.5037, 0.9977], ["Ga", 0.1659, 0.8414, 0.9966], ["Ga", 0.999, 0.006, 0.0016], ["Ga", 0.1653, 0.3384, 0.0007], ["Ga", 0.3315, 0.6698, 0.9976], ["Ga", 0.338, 0.1726, 0.9989], ["Ga", 0.5002, 0.5082, 0.0028], ["Ga", 0.6729, 0.8417, 0.002], ["Ga", 0.4975, 0.0002, 0.0004], ["Ga", 0.6666, 0.3361, 0.0004], ["Ga", 0.8264, 0.6679, 0.001], ["Ga", 0.8319, 0.168, 0.001], ["N", 0.1652, 0.6719, 0.0116], ["N", 0.3312, 0.0025, 0.0136], ["N", 0.1696, 0.1716, 0.0135], ["N", 0.3319, 0.5058, 0.0142], ["N", 0.4995, 0.833, 0.0133], ["N", 0.5008, 0.3398, 0.0139], ["N", 0.6663, 0.6735, 0.0157], ["N", 0.8353, 0.0058, 0.0162], ["N", 0.6651, 0.1677, 0.0141], ["N", 0.8326, 0.5042, 0.0139], ["N", 0.997, 0.8353, 0.0126], ["N", 0.9967, 0.3382, 0.0136], ["Ga", 0.1666, 0.6676, 0.055], ["Ga", 0.3325, 0.9998, 0.056], ["Ga", 0.1678, 0.1676, 0.0563], ["Ga", 0.3329, 0.5014, 0.0566], ["Ga", 0.4994, 0.8326, 0.0561], ["Ga", 0.5, 0.3335, 0.0565], ["Ga", 0.6672, 0.6678, 0.0575], ["Ga", 0.8337, 0.0008, 0.0577], ["Ga", 0.6665, 0.1665, 0.0565], ["Ga", 0.8338, 0.5003, 0.0563], ["Ga", 0.0003, 0.8334, 0.0559], ["Ga", 0.9994, 0.3343, 0.0562], ["N", 0.0, 0.5, 0.0705], ["N", 0.1667, 0.8333, 0.0705], ["N", 0.0, 0.0, 0.0705], ["N", 0.1667, 0.3333, 0.0705], ["N", 0.3333, 0.6667, 0.0705], ["N", 0.3333, 0.1667, 0.0705], ["N", 0.5, 0.5, 0.0705], ["N", 0.6667, 0.8333, 0.0705], ["N", 0.5, 0.0, 0.0705], ["N", 0.6667, 0.3333, 0.0705], ["N", 0.8333, 0.6667, 0.0705], ["N", 0.8333, 0.1667, 0.0705], ["Ga", 0.0, 0.5, 0.113], ["Ga", 0.1667, 0.8333, 0.113], ["Ga", 0.0, 0.0, 0.113], ["Ga", 0.1667, 0.3333, 0.113], ["Ga", 0.3333, 0.6667, 0.113], ["Ga", 0.3333, 0.1667, 0.113], ["Ga", 0.5, 0.5, 0.113], ["Ga", 0.6667, 0.8333, 0.113], ["Ga", 0.5, 0.0, 0.113], ["Ga", 0.6667, 0.3333, 0.113], ["Ga", 0.8333, 0.6667, 0.113], ["Ga", 0.8333, 0.1667, 0.113], ["N", 0.1667, 0.6667, 0.127], ["N", 0.3333, 1.0, 0.127], ["N", 0.1667, 0.1667, 0.127], ["N", 0.3333, 0.5, 0.127], ["N", 0.5, 0.8333, 0.127], ["N", 0.5, 0.3333, 0.127], ["N", 0.6667, 0.6667, 0.127], ["N", 0.8333, 1.0, 0.127], ["N", 0.6667, 0.1667, 0.127], ["N", 0.8333, 0.5, 0.127], ["N", 0.0, 0.8333, 0.127], ["N", 1.0, 0.3333, 0.127], ["Ga", 0.1667, 0.6667, 0.1696], ["Ga", 0.3333, 1.0, 0.1696], ["Ga", 0.1667, 0.1667, 0.1696], ["Ga", 0.3333, 0.5, 0.1696], ["Ga", 0.5, 0.8333, 0.1696], ["Ga", 0.5, 0.3333, 0.1696], ["Ga", 0.6667, 0.6667, 0.1696], ["Ga", 0.8333, 1.0, 0.1696], ["Ga", 0.6667, 0.1667, 0.1696], ["Ga", 0.8333, 0.5, 0.1696], ["Ga", 0.0, 0.8333, 0.1696], ["Ga", 1.0, 0.3333, 0.1696], ["N", 0.0, 0.5, 0.1835], ["N", 0.1667, 0.8333, 0.1835], ["N", 0.0, 0.0, 0.1835], ["N", 0.1667, 0.3333, 0.1835], ["N", 0.3333, 0.6667, 0.1835], ["N", 0.3333, 0.1667, 0.1835], ["N", 0.5, 0.5, 0.1835], ["N", 0.6667, 0.8333, 0.1835], ["N", 0.5, 0.0, 0.1835], ["N", 0.6667, 0.3333, 0.1835], ["N", 0.8333, 0.6667, 0.1835], ["N", 0.8333, 0.1667, 0.1835], ["Ga", 0.0, 0.5, 0.2261], ["Ga", 0.1667, 0.8333, 0.2261], ["Ga", 0.0, 0.0, 0.2261], ["Ga", 0.1667, 0.3333, 0.2261], ["Ga", 0.3333, 0.6667, 0.2261], ["Ga", 0.3333, 0.1667, 0.2261], ["Ga", 0.5, 0.5, 0.2261], ["Ga", 0.6667, 0.8333, 0.2261], ["Ga", 0.5, 0.0, 0.2261], ["Ga", 0.6667, 0.3333, 0.2261], ["Ga", 0.8333, 0.6667, 0.2261], ["Ga", 0.8333, 0.1667, 0.2261], ["N", 0.1667, 0.6667, 0.24], ["N", 0.3333, 1.0, 0.24], ["N", 0.1667, 0.1667, 0.24], ["N", 0.3333, 0.5, 0.24], ["N", 0.5, 0.8333, 0.24], ["N", 0.5, 0.3333, 0.24], ["N", 0.6667, 0.6667, 0.24], ["N", 0.8333, 1.0, 0.24], ["N", 0.6667, 0.1667, 0.24], ["N", 0.8333, 0.5, 0.24], ["N", 0.0, 0.8333, 0.24], ["N", 1.0, 0.3333, 0.24], ["H", 0.3333, 1.0, 0.2622], ["H", 0.1667, 0.1667, 0.2622], ["H", 0.3333, 0.5, 0.2622], ["H", 0.5, 0.8333, 0.2622], ["H", 0.6667, 0.6667, 0.2622], ["H", 0.6667, 0.1667, 0.2622], ["H", 0.8333, 0.5, 0.2622], ["H", 0.0, 0.8333, 0.2622], ["H", 1.0, 0.3333, 0.2622], ["O", 0.1671, 0.4675, 0.844], ["B", 0.4929, 0.2664, 0.6616], ["O", 0.6269, 0.3206, 0.6507], ["B", 0.3375, 0.996, 0.879], ["O", 0.7165, 0.2983, 0.7552], ["O", 0.0159, 0.9946, 0.65], ["O", 0.5199, 0.7631, 0.8456], ["O", 0.3671, 0.7772, 0.7189], ["O", 0.9729, 0.4691, 0.7889], ["O", 0.4358, 0.6748, 0.9008], ["O", 0.1957, 0.9481, 0.7009], ["O", 0.3335, 0.6772, 0.9563], ["O", 0.3532, 0.0966, 0.8991], ["O", 0.941, 0.193, 0.79], ["Y", 0.3949, 0.0335, 0.8024], ["O", 0.7179, 0.8801, 0.9615], ["O", 0.7626, 0.6221, 0.8513], ["Y", 0.1008, 0.4116, 0.6877], ["O", 0.5499, 0.7114, 0.6918], ["B", 0.2311, 0.7224, 0.7293], ["O", 0.9702, 0.8927, 0.9071], ["O", 0.5926, 0.7833, 0.7548], ["O", 0.7743, 0.8707, 0.8795], ["O", 0.7662, 0.6389, 0.9614], ["O", 0.9804, 0.0233, 0.9613], ["Y", 0.0422, 0.0412, 0.8066], ["Y", 0.9106, 0.4864, 0.7405], ["O", 0.9737, 0.9798, 0.7575], ["O", 0.5868, 0.0219, 0.9036], ["Y", 0.0764, 0.7056, 0.7985], ["O", 0.5332, 0.0939, 0.7084], ["O", 0.4716, 0.3004, 0.6888], ["B", 0.7751, 0.6833, 0.8241], ["Y", 0.9644, 0.175, 0.7399], ["O", 0.9674, 0.6149, 0.8992], ["O", 0.1355, 0.4922, 0.9071], ["Y", 0.1464, 0.6785, 0.9309], ["O", 0.5744, 0.5145, 0.7358], ["O", 0.583, 0.0148, 0.7871], ["Y", 0.7277, 0.2136, 0.6819], ["O", 0.213, 0.7671, 0.7555], ["O", 0.4725, 0.4898, 0.6493], ["O", 0.4964, 0.9875, 0.9607], ["O", 0.8356, 0.7777, 0.7038], ["Y", 0.4549, 0.4167, 0.8081], ["O", 0.2164, 0.3484, 0.6494], ["Y", 0.1761, 0.2705, 0.8625], ["Y", 0.5313, 0.2745, 0.7347], ["B", 0.8675, 0.922, 0.9022], ["O", 0.9084, 0.7883, 0.8172], ["O", 0.0114, 0.5009, 0.6545], ["B", 0.5268, 0.7423, 0.6646], ["O", 0.9802, 0.5126, 0.9574], ["O", 0.3787, 0.5505, 0.7853], ["O", 0.2227, 0.2681, 0.8111], ["O", 0.2483, 0.8552, 0.8848], ["O", 0.1546, 0.8553, 0.9564], ["O", 0.8403, 0.1369, 0.9611], ["Y", 0.8378, 0.9586, 0.6792], ["O", 0.1216, 0.6281, 0.7115], ["Y", 0.9874, 0.6861, 0.678], ["O", 0.1951, 0.2589, 0.9107], ["Y", 0.7976, 0.4979, 0.9299], ["Y", 0.1686, 0.0509, 0.9325], ["O", 0.5402, 0.2717, 0.8111], ["Y", 0.2981, 0.7034, 0.8568], ["Y", 0.5743, 0.9643, 0.7392], ["O", 0.161, 0.4036, 0.7433], ["O", 0.7559, 0.2528, 0.8458], ["O", 0.8434, 0.1525, 0.653], ["O", 0.9551, 0.2384, 0.8803], ["O", 0.373, 0.1756, 0.6464], ["Y", 0.3613, 0.9051, 0.6787], ["Y", 0.9938, 0.7908, 0.866], ["O", 0.6678, 0.3312, 0.9609], ["Y", 0.7702, 0.2491, 0.7973], ["B", 0.8457, 0.0101, 0.953], ["Y", 0.7825, 0.7507, 0.7503], ["O", 0.1685, 0.9407, 0.7971], ["O", 0.1774, 0.8193, 0.65], ["Y", 0.7442, 0.0692, 0.8729], ["O", 0.3956, 0.7084, 0.6531], ["O", 0.762, 0.0384, 0.7149], ["Y", 0.5375, 0.8522, 0.9339], ["O", 0.4493, 0.4121, 0.8561], ["O", 0.8, 0.4977, 0.7018], ["Y", 0.9748, 0.4476, 0.8675], ["O", 0.0501, 0.1592, 0.6992], ["O", 0.5334, 0.0248, 0.651], ["O", 0.944, 0.6957, 0.7578], ["O", 0.0712, 0.0454, 0.8529], ["Y", 0.5637, 0.2771, 0.8599], ["O", 0.0654, 0.6555, 0.8447], ["O", 0.6609, 0.6458, 0.8064], ["Y", 0.3296, 0.4897, 0.9302], ["Y", 0.5071, 0.773, 0.7996], ["Y", 0.5293, 0.1601, 0.933], ["Y", 0.5874, 0.6459, 0.8731], ["Y", 0.1934, 0.1195, 0.6775], ["O", 0.6507, 0.8199, 0.6485], ["Y", 0.6529, 0.5638, 0.6863], ["O", 0.3292, 0.4559, 0.6916], ["O", 0.6348, 0.582, 0.9184], ["O", 0.8161, 0.6522, 0.6499], ["Y", 0.4128, 0.577, 0.7345], ["Y", 0.1465, 0.9346, 0.7474], ["O", 0.6819, 0.3261, 0.9002], ["B", 0.6399, 0.5997, 0.9479], ["O", 0.3618, 0.1134, 0.7583], ["O", 0.9129, 0.3201, 0.7117], ["O", 0.3169, 0.7855, 0.8122], ["O", 0.3513, 0.1709, 0.959], ["B", 0.3449, 0.4371, 0.6631], ["O", 0.8471, 0.0161, 0.9198], ["O", 0.5158, 0.5559, 0.9625], ["Y", 0.0102, 0.2754, 0.9281], ["O", 0.1701, 0.3649, 0.9617], ["O", 0.4097, 0.0444, 0.853], ["Y", 0.1454, 0.4112, 0.7929]]}, "structure_after_r2scan": {"lattice_angstrom": [[9.567, 5.524, 0.0], [-9.567, 5.524, 0.0], [0.0, 0.0, 45.948]], "sites_fractional": [["Ga", 0.0042, 0.4974, 0.6139], ["Ga", 0.1683, 0.8285, 0.6105], ["Ga", 0.0015, 0.9931, 0.6105], ["Ga", 0.1723, 0.3316, 0.6083], ["Ga", 0.3417, 0.6724, 0.6118], ["Ga", 0.3388, 0.1633, 0.6065], ["Ga", 0.4979, 0.4975, 0.6091], ["Ga", 0.6655, 0.8309, 0.6087], ["Ga", 0.5078, 0.0025, 0.6119], ["Ga", 0.6665, 0.3314, 0.6103], ["Ga", 0.8314, 0.662, 0.6112], ["Ga", 0.8388, 0.1643, 0.6135], ["N", 0.1705, 0.6616, 0.5976], ["N", 0.3371, 0.9952, 0.5962], ["N", 0.1689, 0.1622, 0.5962], ["N", 0.3354, 0.5035, 0.5962], ["N", 0.5025, 0.8359, 0.5959], ["N", 0.503, 0.3347, 0.5954], ["N", 0.6655, 0.663, 0.5964], ["N", 0.8357, 0.9976, 0.5973], ["N", 0.6739, 0.1684, 0.5974], ["N", 0.8362, 0.496, 0.5978], ["N", 0.0003, 0.8269, 0.5965], ["N", 0.0034, 0.3308, 0.5979], ["Ga", 0.167, 0.6653, 0.555], ["Ga", 0.3339, 0.998, 0.554], ["Ga", 0.1662, 0.1656, 0.5537], ["Ga", 0.3338, 0.5016, 0.5539], ["Ga", 0.4996, 0.8338, 0.554], ["Ga", 0.5013, 0.3343, 0.5533], ["Ga", 0.6671, 0.6663, 0.554], ["Ga", 0.8338, 0.0006, 0.5546], ["Ga", 0.6678, 0.1666, 0.5548], ["Ga", 0.8344, 0.4996, 0.555], ["Ga", 0.0, 0.8322, 0.5543], ["Ga", 0.9994, 0.3333, 0.555], ["N", 0.0, 0.5, 0.5402], ["N", 0.1667, 0.8333, 0.5402], ["N", 0.0, 0.0, 0.5402], ["N", 0.1667, 0.3333, 0.5402], ["N", 0.3333, 0.6667, 0.5402], ["N", 0.3333, 0.1667, 0.5402], ["N", 0.5, 0.5, 0.5402], ["N", 0.6667, 0.8333, 0.5402], ["N", 0.5, 0.0, 0.5402], ["N", 0.6667, 0.3333, 0.5402], ["N", 0.8333, 0.6667, 0.5402], ["N", 0.8333, 0.1667, 0.5402], ["Ga", 0.0, 0.5, 0.4976], ["Ga", 0.1667, 0.8333, 0.4976], ["Ga", 0.0, 0.0, 0.4976], ["Ga", 0.1667, 0.3333, 0.4976], ["Ga", 0.3333, 0.6667, 0.4976], ["Ga", 0.3333, 0.1667, 0.4976], ["Ga", 0.5, 0.5, 0.4976], ["Ga", 0.6667, 0.8333, 0.4976], ["Ga", 0.5, 0.0, 0.4976], ["Ga", 0.6667, 0.3333, 0.4976], ["Ga", 0.8333, 0.6667, 0.4976], ["Ga", 0.8333, 0.1667, 0.4976], ["N", 0.1667, 0.6667, 0.4837], ["N", 0.3333, 1.0, 0.4837], ["N", 0.1667, 0.1667, 0.4837], ["N", 0.3333, 0.5, 0.4837], ["N", 0.5, 0.8333, 0.4837], ["N", 0.5, 0.3333, 0.4837], ["N", 0.6667, 0.6667, 0.4837], ["N", 0.8333, 1.0, 0.4837], ["N", 0.6667, 0.1667, 0.4837], ["N", 0.8333, 0.5, 0.4837], ["N", 0.0, 0.8333, 0.4837], ["N", 1.0, 0.3333, 0.4837], ["Ga", 0.1667, 0.6667, 0.4411], ["Ga", 0.3333, 1.0, 0.4411], ["Ga", 0.1667, 0.1667, 0.4411], ["Ga", 0.3333, 0.5, 0.4411], ["Ga", 0.5, 0.8333, 0.4411], ["Ga", 0.5, 0.3333, 0.4411], ["Ga", 0.6667, 0.6667, 0.4411], ["Ga", 0.8333, 1.0, 0.4411], ["Ga", 0.6667, 0.1667, 0.4411], ["Ga", 0.8333, 0.5, 0.4411], ["Ga", 0.0, 0.8333, 0.4411], ["Ga", 1.0, 0.3333, 0.4411], ["N", 0.0, 0.5, 0.4271], ["N", 0.1667, 0.8333, 0.4271], ["N", 0.0, 0.0, 0.4271], ["N", 0.1667, 0.3333, 0.4271], ["N", 0.3333, 0.6667, 0.4271], ["N", 0.3333, 0.1667, 0.4271], ["N", 0.5, 0.5, 0.4271], ["N", 0.6667, 0.8333, 0.4271], ["N", 0.5, 0.0, 0.4271], ["N", 0.6667, 0.3333, 0.4271], ["N", 0.8333, 0.6667, 0.4271], ["N", 0.8333, 0.1667, 0.4271], ["Ga", 0.0, 0.5, 0.3845], ["Ga", 0.1667, 0.8333, 0.3845], ["Ga", 0.0, 0.0, 0.3845], ["Ga", 0.1667, 0.3333, 0.3845], ["Ga", 0.3333, 0.6667, 0.3845], ["Ga", 0.3333, 0.1667, 0.3845], ["Ga", 0.5, 0.5, 0.3845], ["Ga", 0.6667, 0.8333, 0.3845], ["Ga", 0.5, 0.0, 0.3845], ["Ga", 0.6667, 0.3333, 0.3845], ["Ga", 0.8333, 0.6667, 0.3845], ["Ga", 0.8333, 0.1667, 0.3845], ["N", 0.1667, 0.6667, 0.3706], ["N", 0.3333, 1.0, 0.3706], ["N", 0.1667, 0.1667, 0.3706], ["N", 0.3333, 0.5, 0.3706], ["N", 0.5, 0.8333, 0.3706], ["N", 0.5, 0.3333, 0.3706], ["N", 0.6667, 0.6667, 0.3706], ["N", 0.8333, 1.0, 0.3706], ["N", 0.6667, 0.1667, 0.3706], ["N", 0.8333, 0.5, 0.3706], ["N", 0.0, 0.8333, 0.3706], ["N", 1.0, 0.3333, 0.3706], ["H", 0.3333, 1.0, 0.3484], ["H", 0.1667, 0.1667, 0.3484], ["H", 0.3333, 0.5, 0.3484], ["H", 0.5, 0.8333, 0.3484], ["H", 0.6667, 0.6667, 0.3484], ["H", 0.6667, 0.1667, 0.3484], ["H", 0.8333, 0.5, 0.3484], ["H", 0.0, 0.8333, 0.3484], ["H", 1.0, 0.3333, 0.3484], ["Ga", 0.9938, 0.5011, 0.9977], ["Ga", 0.1637, 0.8387, 0.9966], ["Ga", 0.9967, 0.0035, 0.0014], ["Ga", 0.1629, 0.3362, 0.0009], ["Ga", 0.329, 0.6676, 0.9976], ["Ga", 0.3351, 0.1698, 0.9986], ["Ga", 0.4976, 0.506, 0.0029], ["Ga", 0.6705, 0.8393, 0.0021], ["Ga", 0.4957, 0.9979, 0.0005], ["Ga", 0.6642, 0.3333, 0.0005], ["Ga", 0.8237, 0.6652, 0.0009], ["Ga", 0.8297, 0.1654, 0.0009], ["N", 0.1631, 0.6697, 0.0116], ["N", 0.3296, 0.0005, 0.0136], ["N", 0.1672, 0.1693, 0.0134], ["N", 0.3296, 0.5039, 0.0143], ["N", 0.4975, 0.8308, 0.0134], ["N", 0.4984, 0.3375, 0.0138], ["N", 0.6643, 0.6714, 0.0158], ["N", 0.8334, 0.0037, 0.0163], ["N", 0.6635, 0.1655, 0.0142], ["N", 0.8304, 0.5021, 0.0139], ["N", 0.9947, 0.833, 0.0126], ["N", 0.9943, 0.3358, 0.0136], ["Ga", 0.1662, 0.6673, 0.055], ["Ga", 0.3323, 0.9997, 0.0559], ["Ga", 0.1675, 0.1673, 0.0562], ["Ga", 0.3325, 0.5012, 0.0566], ["Ga", 0.499, 0.8324, 0.0561], ["Ga", 0.4995, 0.3332, 0.0564], ["Ga", 0.667, 0.6676, 0.0575], ["Ga", 0.8336, 0.0007, 0.0576], ["Ga", 0.6663, 0.1662, 0.0565], ["Ga", 0.8336, 0.5002, 0.0562], ["Ga", 0.9999, 0.8331, 0.0558], ["Ga", 0.9989, 0.3341, 0.0561], ["N", 0.0, 0.5, 0.0705], ["N", 0.1667, 0.8333, 0.0705], ["N", 0.0, 0.0, 0.0705], ["N", 0.1667, 0.3333, 0.0705], ["N", 0.3333, 0.6667, 0.0705], ["N", 0.3333, 0.1667, 0.0705], ["N", 0.5, 0.5, 0.0705], ["N", 0.6667, 0.8333, 0.0705], ["N", 0.5, 0.0, 0.0705], ["N", 0.6667, 0.3333, 0.0705], ["N", 0.8333, 0.6667, 0.0705], ["N", 0.8333, 0.1667, 0.0705], ["Ga", 0.0, 0.5, 0.113], ["Ga", 0.1667, 0.8333, 0.113], ["Ga", 0.0, 0.0, 0.113], ["Ga", 0.1667, 0.3333, 0.113], ["Ga", 0.3333, 0.6667, 0.113], ["Ga", 0.3333, 0.1667, 0.113], ["Ga", 0.5, 0.5, 0.113], ["Ga", 0.6667, 0.8333, 0.113], ["Ga", 0.5, 0.0, 0.113], ["Ga", 0.6667, 0.3333, 0.113], ["Ga", 0.8333, 0.6667, 0.113], ["Ga", 0.8333, 0.1667, 0.113], ["N", 0.1667, 0.6667, 0.127], ["N", 0.3333, 1.0, 0.127], ["N", 0.1667, 0.1667, 0.127], ["N", 0.3333, 0.5, 0.127], ["N", 0.5, 0.8333, 0.127], ["N", 0.5, 0.3333, 0.127], ["N", 0.6667, 0.6667, 0.127], ["N", 0.8333, 1.0, 0.127], ["N", 0.6667, 0.1667, 0.127], ["N", 0.8333, 0.5, 0.127], ["N", 0.0, 0.8333, 0.127], ["N", 1.0, 0.3333, 0.127], ["Ga", 0.1667, 0.6667, 0.1696], ["Ga", 0.3333, 1.0, 0.1696], ["Ga", 0.1667, 0.1667, 0.1696], ["Ga", 0.3333, 0.5, 0.1696], ["Ga", 0.5, 0.8333, 0.1696], ["Ga", 0.5, 0.3333, 0.1696], ["Ga", 0.6667, 0.6667, 0.1696], ["Ga", 0.8333, 1.0, 0.1696], ["Ga", 0.6667, 0.1667, 0.1696], ["Ga", 0.8333, 0.5, 0.1696], ["Ga", 0.0, 0.8333, 0.1696], ["Ga", 1.0, 0.3333, 0.1696], ["N", 0.0, 0.5, 0.1835], ["N", 0.1667, 0.8333, 0.1835], ["N", 0.0, 0.0, 0.1835], ["N", 0.1667, 0.3333, 0.1835], ["N", 0.3333, 0.6667, 0.1835], ["N", 0.3333, 0.1667, 0.1835], ["N", 0.5, 0.5, 0.1835], ["N", 0.6667, 0.8333, 0.1835], ["N", 0.5, 0.0, 0.1835], ["N", 0.6667, 0.3333, 0.1835], ["N", 0.8333, 0.6667, 0.1835], ["N", 0.8333, 0.1667, 0.1835], ["Ga", 0.0, 0.5, 0.2261], ["Ga", 0.1667, 0.8333, 0.2261], ["Ga", 0.0, 0.0, 0.2261], ["Ga", 0.1667, 0.3333, 0.2261], ["Ga", 0.3333, 0.6667, 0.2261], ["Ga", 0.3333, 0.1667, 0.2261], ["Ga", 0.5, 0.5, 0.2261], ["Ga", 0.6667, 0.8333, 0.2261], ["Ga", 0.5, 0.0, 0.2261], ["Ga", 0.6667, 0.3333, 0.2261], ["Ga", 0.8333, 0.6667, 0.2261], ["Ga", 0.8333, 0.1667, 0.2261], ["N", 0.1667, 0.6667, 0.24], ["N", 0.3333, 1.0, 0.24], ["N", 0.1667, 0.1667, 0.24], ["N", 0.3333, 0.5, 0.24], ["N", 0.5, 0.8333, 0.24], ["N", 0.5, 0.3333, 0.24], ["N", 0.6667, 0.6667, 0.24], ["N", 0.8333, 1.0, 0.24], ["N", 0.6667, 0.1667, 0.24], ["N", 0.8333, 0.5, 0.24], ["N", 0.0, 0.8333, 0.24], ["N", 1.0, 0.3333, 0.24], ["H", 0.3333, 1.0, 0.2622], ["H", 0.1667, 0.1667, 0.2622], ["H", 0.3333, 0.5, 0.2622], ["H", 0.5, 0.8333, 0.2622], ["H", 0.6667, 0.6667, 0.2622], ["H", 0.6667, 0.1667, 0.2622], ["H", 0.8333, 0.5, 0.2622], ["H", 0.0, 0.8333, 0.2622], ["H", 1.0, 0.3333, 0.2622], ["O", 0.1523, 0.4513, 0.8444], ["B", 0.487, 0.2567, 0.6618], ["O", 0.6211, 0.3106, 0.651], ["B", 0.3318, 0.9756, 0.8801], ["O", 0.7031, 0.2846, 0.7558], ["O", 0.0075, 0.9833, 0.6501], ["O", 0.5013, 0.7294, 0.8443], ["O", 0.3546, 0.758, 0.7188], ["O", 0.9596, 0.4515, 0.7896], ["O", 0.4305, 0.6659, 0.901], ["O", 0.1828, 0.9297, 0.7013], ["O", 0.3284, 0.6727, 0.9563], ["O", 0.3461, 0.0822, 0.8986], ["O", 0.9237, 0.1733, 0.7906], ["Y", 0.3802, 0.0145, 0.8023], ["O", 0.7125, 0.8746, 0.9618], ["O", 0.7485, 0.6038, 0.8509], ["Y", 0.0761, 0.38, 0.6846], ["O", 0.5417, 0.6973, 0.6916], ["B", 0.2193, 0.7065, 0.7295], ["O", 0.9592, 0.8789, 0.9075], ["O", 0.5769, 0.7621, 0.755], ["O", 0.7609, 0.8549, 0.8804], ["O", 0.7596, 0.6308, 0.9616], ["O", 0.9757, 0.0175, 0.9612], ["Y", 0.0287, 0.0246, 0.8069], ["Y", 0.9006, 0.4697, 0.7406], ["O", 0.9568, 0.9602, 0.7585], ["O", 0.5798, 0.0142, 0.9036], ["Y", 0.066, 0.6884, 0.7989], ["O", 0.5161, 0.0733, 0.7093], ["O", 0.4676, 0.2888, 0.6893], ["B", 0.762, 0.6624, 0.8233], ["Y", 0.9521, 0.1588, 0.7404], ["O", 0.9574, 0.6041, 0.8992], ["O", 0.1316, 0.4869, 0.907], ["Y", 0.141, 0.6732, 0.9304], ["O", 0.5606, 0.4966, 0.7355], ["O", 0.5671, 0.9952, 0.7868], ["Y", 0.7122, 0.1909, 0.6828], ["O", 0.2058, 0.7554, 0.7558], ["O", 0.464, 0.4793, 0.65], ["O", 0.4943, 0.9825, 0.961], ["O", 0.8263, 0.7628, 0.7052], ["Y", 0.4396, 0.3966, 0.8086], ["O", 0.2083, 0.3357, 0.6485], ["Y", 0.1625, 0.2563, 0.8628], ["Y", 0.5162, 0.2561, 0.7352], ["B", 0.8569, 0.9091, 0.9027], ["O", 0.8936, 0.7739, 0.8175], ["O", 0.0104, 0.4972, 0.654], ["B", 0.5215, 0.7323, 0.6646], ["O", 0.9751, 0.5061, 0.9574], ["O", 0.3631, 0.5294, 0.7853], ["O", 0.207, 0.25, 0.8122], ["O", 0.2511, 0.8369, 0.8882], ["O", 0.1513, 0.8501, 0.9565], ["O", 0.8364, 0.1317, 0.961], ["Y", 0.8311, 0.9399, 0.6807], ["O", 0.1085, 0.6131, 0.7123], ["Y", 0.9824, 0.6729, 0.6783], ["O", 0.1861, 0.2491, 0.9109], ["Y", 0.7899, 0.4886, 0.9301], ["Y", 0.161, 0.0416, 0.932], ["O", 0.5226, 0.2493, 0.8123], ["Y", 0.2858, 0.683, 0.8577], ["Y", 0.5603, 0.9425, 0.7392], ["O", 0.1436, 0.3776, 0.7449], ["O", 0.7422, 0.2361, 0.8462], ["O", 0.8524, 0.1618, 0.6536], ["O", 0.9453, 0.231, 0.8813], ["O", 0.3661, 0.1676, 0.6468], ["Y", 0.3529, 0.89, 0.6789], ["Y", 0.9739, 0.7741, 0.8659], ["O", 0.6616, 0.322, 0.9612], ["Y", 0.7549, 0.232, 0.7977], ["B", 0.8404, 0.0036, 0.9529], ["Y", 0.7664, 0.7274, 0.7521], ["O", 0.1542, 0.9227, 0.7974], ["O", 0.1723, 0.8146, 0.65], ["Y", 0.7383, 0.0601, 0.8735], ["O", 0.3917, 0.702, 0.6528], ["O", 0.747, 0.0234, 0.714], ["Y", 0.5314, 0.8448, 0.9338], ["O", 0.4357, 0.3936, 0.8566], ["O", 0.7949, 0.4867, 0.7019], ["Y", 0.9611, 0.436, 0.8677], ["O", 0.0387, 0.1391, 0.6997], ["O", 0.5282, 0.0152, 0.6515], ["O", 0.9332, 0.6781, 0.7588], ["O", 0.0527, 0.0299, 0.8536], ["Y", 0.5456, 0.2536, 0.8609], ["O", 0.0552, 0.6459, 0.8456], ["O", 0.6529, 0.6175, 0.804], ["Y", 0.3227, 0.4824, 0.9302], ["Y", 0.4856, 0.7519, 0.7991], ["Y", 0.5214, 0.1522, 0.9334], ["Y", 0.5754, 0.6268, 0.8735], ["Y", 0.1843, 0.1016, 0.6779], ["O", 0.6466, 0.8141, 0.6489], ["Y", 0.6471, 0.5503, 0.6868], ["O", 0.311, 0.439, 0.6914], ["O", 0.6265, 0.5698, 0.9188], ["O", 0.8109, 0.6445, 0.6504], ["Y", 0.3974, 0.5571, 0.7342], ["Y", 0.1289, 0.9152, 0.7476], ["O", 0.672, 0.3171, 0.9003], ["B", 0.633, 0.591, 0.9482], ["O", 0.3447, 0.0986, 0.7589], ["O", 0.9001, 0.3024, 0.7119], ["O", 0.3008, 0.7651, 0.8126], ["O", 0.3435, 0.1644, 0.9587], ["B", 0.3342, 0.4246, 0.6631], ["O", 0.8401, 0.0069, 0.9198], ["O", 0.5094, 0.5506, 0.9627], ["Y", 0.0045, 0.2701, 0.9286], ["O", 0.165, 0.3605, 0.962], ["O", 0.3971, 0.018, 0.8533], ["Y", 0.13, 0.3915, 0.7935]]}, "definitions": "The barrier for holes is the channel's valence edge less the insulator's, and that for electrons is the insulator's conduction edge less the channel's. By our own rule, the glass's valence edge passes over one filled level for every 20 anions, which in oxides usually puts it 0.2 to 0.7 eV under the highest, and with nitrogen can put it further. Its conduction edge passes over up to as many empty levels that are spread over fewer than ten atoms.", "run_times": ["r²SCAN and HSE06 on the channel's crystal (4 atoms): 11 s on 16 vCPUs (Intel Xeon).", "melt, quench and vibrations of the glass with PET-MAD, 6 runs (100 atoms): 907 to 968 s each on 4 vCPUs (Intel Xeon).", "r²SCAN relaxation of the glass in the DFT code, 6 runs (100 atoms): 92 to 464 s each on 16 vCPUs (AMD EPYC, Intel Xeon).", "levels of the glass in the DFT code, once with HSE06 and twice with dielectric-dependent PBE0, 6 runs (100 atoms): 196 to 310 s each on 16 vCPUs (AMD EPYC, Intel Xeon).", "melt and quench of the insulator on the channel with PET-MAD, 10 runs (287 atoms): 517 to 1,696 s each on 16 vCPUs (AMD EPYC, Intel Xeon).", "r²SCAN relaxation of the stack in the DFT code, 10 runs (377 atoms): 477 to 1,384 s each on 16 vCPUs (Intel Xeon)."]}